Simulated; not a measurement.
{"molecule": "ZnMe(NSi2H6)", "what": "The cross section and rate for the ionisation of (disilylamido)(methyl)zinc by electrons, with its polarisability, in the gas", "formula": "CH9NSi2Zn", "ligands": {"Me": "methyl", "NSi2H6": "disilylamido"}, "about": "Each species is calculated as one molecule in vacuum, in its lowest form found. Molecules are chosen to fill series, and some have never been made.", "series": ["The ions of ZnMeX, in the gas"], "method": {"structure": "The lowest form found of the neutral, a singlet, from starts that the learned potential OrbMol-v2 proposed. It was relaxed in ωB97X-D3(BJ), in PySCF.", "cross_section": "The binary-encounter-Bethe (BEB) model of Kim and Rudd (Phys. Rev. A 50, 3954), a formula with no fitted constant, on the binding and kinetic energies of Hartree–Fock orbitals from PySCF 2.15.1. Those are in def2-TZVP. The level with the largest share (99%) of the orbital that ωB97X-D3(BJ)'s ion lacks is moved to ωB97M-V's vertical ionisation energy, as is any that lies above that, and the others keep Hartree–Fock's energies, which are often too deep. The rates depend strongly on those levels, so they're rougher than the peak. It's the total over all the ions that a collision gives, but leaves out excitation followed by autoionisation. Orbitals of like energies are listed together. Atoms beyond Ne have that basis uncontracted, and SBKJC core potentials, after Huo and Kim (Chem. Phys. Lett. 319, 576). Ionisation from those cores is left out.", "on_G₀W₀'s_levels": "The same sum, on ωB97X-D3(BJ)'s orbitals in that basis, with their binding energies from PySCF's G₀W₀ (density-fitted, by analytic continuation), and with no level moved. Each estimates a band of the photoelectron spectrum, without spin–orbit coupling, though beyond about 20 eV a real band often breaks up into satellites. Levels that DFT puts deeper than 40 eV only keep DFT's energies, and are marked so. A level's make-up is Löwdin's, in the free atoms' orbitals.", "dipole_and_polarisability": "ωB97M-V without its VV10 term, in PySCF, with all electrons in x2c-TZVPPall and diffuse functions. The polarisability is the electronic part alone, from the dipole in small static fields."}, "checks_against_measurements": ["On 13 measured peak cross sections of main-group molecules (etchants, CO2 and halides of Si, Ga, Ge and Sn), BEB on Hartree–Fock's levels is off by a mean of 1.54 Å² (20.6%), and it misses the limits that were set beforehand (20% in values, 50% in their differences, and 85% of those with the right sign). Its mean signed error is -9.8%, and its largest is 3.71 Å². Its differences between related molecules are 38% off, and 10 of the 11 that are clearly not zero have the right sign. On those 13, BEB on G₀W₀'s levels is off by 22.7%, and misses the limits too. On 7 more (alcohols, oxides of nitrogen and C2H2), which are too few to judge, the two are off by 12.5% and 20.6%, or 16.1% and 19.5% with a rough value for SiMe4.", "The rates, and the cross sections away from the peak, aren't checked.", "On 240 measured photoelectron bands up to 20 eV, of 50 small closed-shell molecules with no metal (matched in order), G₀W₀ is off by a mean of 0.24 eV (1.6%) and at most 1.0 eV, which passes the limit of 3% that was set beforehand. On 58 measured first bands of closed shells, many with heavy atoms, G₀W₀ is off by a mean of 0.15 eV (1.3%) and at most 0.5 eV, which passes the limit of 3% that was set beforehand. Radicals' aren't checked.", "On 16 measured polarisabilities (of hydrides, halides, three metallocenes and OsO4), ωB97M-V is off by a mean of 0.31 Å³ (3.6%), which passes the limit of 6% that was set beforehand, as do its trends. It had no case like this one, so this counts as unchecked."], "vertical_ionisation_energy_eV": {"ωB97M-V": 9.25, "PBE0-D3(BJ)": 9.02, "r²SCAN-D4": 8.91, "B2GP-PLYP-D3(BJ)": 9.28, "CCSD(T)": 9.37}, "Hartree–Fock_orbitals_[binding_eV,kinetic_eV,electrons]": [[10.4, 36.0, 2, "moved to the ionisation energy"], [11.0, 30.8, 2], [12.0, 30.4, 2], [12.7, 15.0, 2], [12.7, 19.1, 2], [14.0, 20.7, 2], [14.2, 32.9, 2], [14.7, 27.2, 4], [14.8, 30.4, 2], [18.1, 27.5, 2], [19.8, 30.5, 2], [21.5, 251.2, 2], [21.9, 295.1, 8], [25.0, 44.6, 2], [29.7, 49.6, 2], [106.4, 151.2, 6], [158.7, 79.2, 2], [305.0, 436.0, 2], [422.2, 601.9, 2]], "BEB_cross_section_Å²": {"10 eV": 0.11, "12 eV": 0.515, "15 eV": 2.13, "20 eV": 5.79, "30 eV": 10.9, "50 eV": 14.7, "70 eV": 15.4, "100 eV": 14.9, "200 eV": 11.9, "500 eV": 7.12, "1000 eV": 4.4}, "its_peak": {"eV": 72, "Å²": 15.4}, "BEB_rate_coefficient_for_Maxwellian_electrons_m³_per_s": {"kT = 2 eV": {"value": 3.6e-16, "with_the_methods'_highest_and_lowest_ionisation_energies": [3.4e-16, 4e-16]}, "kT = 3 eV": {"value": 3e-15, "with_the_methods'_highest_and_lowest_ionisation_energies": [3e-15, 3.2e-15]}, "kT = 5 eV": {"value": 2e-14, "with_the_methods'_highest_and_lowest_ionisation_energies": [2e-14, 2.1e-14]}, "kT = 10 eV": {"value": 1.1e-13, "with_the_methods'_highest_and_lowest_ionisation_energies": [1.1e-13, 1.1e-13]}}, "on_G₀W₀'s_levels": {"G₀W₀_levels_[binding_eV,kinetic_eV,electrons,make-up]": [[9.6, 40.0, 2, "65% N 2p, 30% H 1s"], [10.6, 32.8, 2, "47% C 2p, 26% N 2p"], [11.5, 35.0, 2, "33% H 1s, 22% C 2p"], [12.1, 20.0, 2, "54% H 1s, 31% Si 3p"], [12.2, 15.1, 2, "60% H 1s, 37% Si 3p"], [13.1, 25.7, 2, "37% Si 3p, 36% H 1s"], [13.2, 44.6, 2, "36% N 2p, 26% H 1s"], [13.8, 44.8, 2, "33% N 2p, 25% Si 3p"], [14.0, 31.3, 4, "52% C 2p, 37% H 1s"], [16.4, 110.7, 2, "32% H 1s, 32% Zn 3d"], [17.2, 273.0, 4, "90% Zn 3d"], [17.3, 304.0, 4, "100% Zn 3d"], [17.6, 157.3, 2, "51% Zn 3d"], [18.4, 38.1, 2, "37% Si 3s, 26% H 1s"], [22.2, 38.0, 2, "53% C 2s, 40% H 1s"], [25.1, 48.3, 2, "64% N 2s"], [90.8, 150.5, 6, "100% Zn 3p", "DFT's"], [138.1, 78.8, 2, "99% Zn 3s", "DFT's"], [279.3, 435.6, 2, "100% C 1s", "DFT's"], [391.3, 601.4, 2, "100% N 1s", "DFT's"]], "BEB_cross_section_Å²": {"10 eV": 0.0437, "12 eV": 0.497, "15 eV": 2.52, "20 eV": 6.36, "30 eV": 11.6, "50 eV": 15.5, "70 eV": 16.3, "100 eV": 15.9, "200 eV": 12.8, "500 eV": 7.79, "1000 eV": 4.84}, "its_peak": {"eV": 72, "Å²": 16.3}, "BEB_rate_coefficient_for_Maxwellian_electrons_m³_per_s": {"kT = 2 eV": 3.8e-16, "kT = 3 eV": 3.3e-15, "kT = 5 eV": 2.2e-14, "kT = 10 eV": 1.2e-13}, "agreement": "Its first level, at 9.64 eV, is 4% above ωB97M-V's vertical ionisation energy. Its peak is 6% above that on Hartree–Fock's levels, and its rate at kT = 3 eV is 9% above theirs."}, "in_ωB97M-V": {"dipole_moment_D": 1.69, "mean_polarisability_Å³": 14.5}, "atoms_in_ωB97X-D3(BJ)_Å": "Zn 0.000 0.000 0.000; C 1.316 1.147 0.815; H 0.841 1.869 1.498; H 1.866 1.716 0.048; H 2.048 0.560 1.392; Si -1.383 -1.080 -2.488; N -1.254 -1.092 -0.780; Si -2.229 -2.060 0.243; H -1.116 -2.418 -3.089; H -2.731 -0.649 -2.954; H -0.377 -0.120 -3.034; H -2.066 -3.517 -0.027; H -1.832 -1.806 1.660; H -3.680 -1.747 0.109", "run_times": ["ωB97X-D3(BJ) relaxations of a neutral species, with its vibrations, and its single points in four functionals and with spin–orbit coupling, and its ions at that structure, its Hartree–Fock orbitals and its dipole in small fields, in PySCF (14 atoms): 595 s on 8 vCPUs (Intel Xeon).", "ωB97X-D3(BJ) single points of a neutral and its cation, with the neutral's Hartree–Fock orbitals and G0W0 levels, in PySCF (14 atoms): 129 s on 4 vCPUs (Intel Xeon)."]}